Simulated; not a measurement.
{"formula": "BaScZn10", "space_group": "Pmmm", "property": "electric field gradients and quadrupole couplings", "method": {"name": "r²SCAN", "program": "dft", "known_error": "In our tests on 74 crystals, 83 quadrupole couplings of various elements lay typically 10% from the measured ones, and within 25% four times in five, though small ones can be far off."}, "notes": ["The gradients are for atoms at rest. Vzz is the tensor's principal value of largest size. A coupling is the size of eQVzz/h, for the isotope's tabulated quadrupole moment Q (Stone, IAEA, INDC(NDS)-0833, 2021). A site's number counts its element's sites in the structure's order."], "caution": "Some of these results are doubtful; see the notes after them.", "values": {"sites": {"Ba": {"Vzz_1e21_V_per_m2": 6.36, "asymmetry": 0.52, "isotope": "137Ba", "quadrupole_coupling_size_MHz": 36.3, "highest_NQR_line_MHz": 18.9}, "Sc": {"Vzz_1e21_V_per_m2": -1.32, "asymmetry": 0.56, "Vzz_axis": "along c (towards a neighbouring Zn)", "isotope": "45Sc", "quadrupole_coupling_size_MHz": 7.0, "highest_NQR_line_MHz": 1.45}, "Zn1": {"Vzz_1e21_V_per_m2": -1.59, "asymmetry": 0.85, "isotope": "67Zn", "quadrupole_coupling_size_MHz": 4.69, "highest_NQR_line_MHz": 1.27}, "Zn2": {"Vzz_1e21_V_per_m2": 2.44, "asymmetry": 0.32, "isotope": "67Zn", "quadrupole_coupling_size_MHz": 7.21, "highest_NQR_line_MHz": 2.12}, "Zn3": {"Vzz_1e21_V_per_m2": -2.94, "asymmetry": 0.77, "isotope": "67Zn", "quadrupole_coupling_size_MHz": 8.67, "highest_NQR_line_MHz": 2.38}, "Zn4": {"Vzz_1e21_V_per_m2": -3.93, "asymmetry": 0.36, "isotope": "67Zn", "quadrupole_coupling_size_MHz": 11.6, "highest_NQR_line_MHz": 3.4}, "Zn5": {"Vzz_1e21_V_per_m2": 1.69, "asymmetry": 0.69, "isotope": "67Zn", "quadrupole_coupling_size_MHz": 4.98, "highest_NQR_line_MHz": 1.39}}}, "structure": {"cell": {"a": 4.166, "b": 5.436, "c": 9.312}, "sites": [["Ba", "1a", 0, 0, 0], ["Sc", "1g", 0, 0.5, 0.5], ["Zn", "1d", 0.5, 0, 0.5], ["Zn", "1f", 0.5, 0.5, 0], ["Zn", "2q", 0, 0, 0.349], ["Zn", "2r", 0, 0.5, 0.1882], ["Zn", "4v", 0.5, 0.2652, 0.2742]], "relaxed_in": "r²SCAN", "starting_structure": "a calculated one from the Alexandria database"}, "ground_state": {"method": "r²SCAN", "program": "dft", "energy_above_hull_meV_per_atom": 79, "magnetic_order": "none"}, "notes_on_the_results": {"notes": ["At Ba, Zn1, Zn2, Zn3, Zn4 and Zn5, a coarser mesh of k-points may change the gradient by up to a quarter, or by 0.04 × 10²¹ V/m² where it is small.", "Where the asymmetry is near 1, Vzz's sign and axis say little."]}, "run_times": {"this_property": ["r²SCAN single point with electric field gradients, 2 runs (12 atoms): 15 s (432 k-points) and 42 s (880 k-points) on 16 vCPUs (Intel Xeon)."]}}